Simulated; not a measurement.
{"material": "amorphous In₅₇Hf₂₅Zn₁₈ oxide", "nominal_atomic_percent": {"Hf": 9.86, "In": 22.49, "O": 60.55, "Zn": 7.1}, "how_its_cells_were_made": "The learned potential PET-MAD-S 1.6 cooled 6 melts of about 98 atoms (starting temperature 4000 to 4400 K) at 87 to 97 K/ps, with its pressure corrected to DFT's, to 45% of their starting temperature, and then to 300 K in a few ps. VASP, in r²SCAN+rVV10 without spin, then relaxed each glass's atoms and volume at 0 K. Springs kept the hot anions from pairing. So fast a quench leaves more disorder than a real glass has, and the composition may really crystallise or unmix.", "cell": "Number 3 of 6. One cell's values scatter about the glass's.", "atoms_in_the_cell": {"Hf": 9, "In": 22, "O": 58, "Zn": 7}, "structure": {"method": "A learned potential's quench, last relaxed in r²SCAN+rVV10 by our DFT code.", "cubic_cell_side_angstrom": 10.771, "positions_angstrom": {"Hf": [[5.47, 5.43, 0.26], [7.79, 4.22, 8.77], [3.7, 8.71, 9.27], [1.11, 8.08, 3.65], [7.34, 9.76, 9.27], [1.87, 8.11, 6.78], [0.55, 6.17, 9.02], [10.15, 10.24, 4.9], [9.19, 5.28, 0.9]], "In": [[3.29, 10.68, 4.67], [5.0, 10.73, 0.38], [4.19, 3.05, 2.54], [6.46, 0.71, 3.71], [3.77, 5.7, 4.75], [6.17, 3.61, 5.5], [8.3, 1.41, 6.67], [7.03, 8.25, 2.24], [6.97, 2.52, 0.65], [8.83, 6.9, 7.18], [6.8, 9.28, 5.89], [0.17, 2.54, 10.55], [1.72, 2.48, 4.68], [1.64, 0.24, 1.6], [5.46, 1.69, 8.47], [3.95, 8.36, 2.02], [1.72, 5.2, 1.96], [2.47, 1.02, 8.17], [9.41, 10.38, 1.05], [9.26, 2.31, 3.14], [5.19, 6.36, 7.67], [10.72, 10.07, 8.69]], "O": [[5.61, 8.98, 9.95], [8.15, 10.48, 4.68], [8.8, 3.4, 10.55], [6.0, 3.7, 9.79], [2.66, 1.44, 3.12], [1.16, 4.24, 9.03], [10.68, 9.64, 2.84], [5.13, 2.28, 4.22], [0.21, 4.13, 1.14], [4.8, 1.91, 0.92], [6.02, 4.08, 1.81], [10.44, 1.36, 1.52], [4.16, 0.08, 8.97], [5.78, 5.3, 4.42], [7.16, 7.9, 4.35], [1.14, 3.75, 6.14], [9.82, 10.68, 6.82], [5.39, 6.91, 1.74], [0.51, 1.46, 8.67], [2.75, 4.23, 3.64], [4.61, 6.57, 9.61], [4.18, 4.86, 6.59], [0.56, 6.09, 3.59], [6.83, 0.1, 7.49], [10.63, 6.57, 0.17], [2.71, 7.42, 4.87], [2.61, 9.54, 3.04], [9.42, 5.54, 8.7], [2.1, 7.42, 9.52], [2.01, 9.67, 8.14], [2.73, 1.3, 6.1], [3.6, 2.79, 8.54], [7.48, 8.37, 7.68], [1.44, 9.56, 5.35], [9.21, 5.65, 5.61], [8.7, 4.16, 2.57], [7.9, 9.09, 0.57], [8.38, 6.62, 2.31], [10.66, 7.98, 7.93], [5.56, 9.85, 2.26], [2.07, 1.68, 0.13], [9.04, 10.69, 9.65], [2.12, 7.26, 1.89], [10.65, 1.44, 4.43], [9.05, 2.98, 7.79], [10.24, 8.15, 4.97], [6.62, 0.85, 10.06], [1.45, 6.16, 7.03], [7.81, 2.36, 4.83], [3.52, 4.53, 0.9], [7.45, 5.65, 10.61], [7.03, 5.59, 7.46], [0.5, 9.82, 0.11], [3.92, 8.02, 7.3], [7.75, 1.16, 2.1], [6.62, 2.89, 7.34], [5.25, 10.3, 5.02], [3.24, 9.49, 0.4]], "Zn": [[1.14, 8.07, 0.38], [2.6, 4.24, 7.56], [7.09, 5.17, 3.04], [0.34, 5.41, 5.43], [0.12, 3.12, 7.64], [8.91, 6.89, 4.18], [3.4, 2.98, 10.47]]}}, "density": {"method": "The volume that VASP's r²SCAN+rVV10 gave after the learned potential's quench.", "known_error": "It was 4% from the measured density (root mean square) in 45 oxide glasses and dense films.", "g_per_cm3": 7.33}, "thermal_conductivity": {"method": "Calculated by the harmonic theory of Allen and Feldman, in r²SCAN+rVV10 without spin, by our plane-wave PAW DFT code. That relaxed the cell's atoms again at its volume, to 0.003 eV/Å, and found its force constants by perturbation theory, at 500 eV and Γ. They were interpolated to 4×4×4 wavevectors, with the long-ranged forces of the Born charges. A mode's diffusivity sums its couplings to the others by the heat flux, and we gave that sum's delta function a Gaussian's standard deviation of 1.1 meV, which is four spacings of the lower half of the modes. The modes have Bose–Einstein statistics, and the structure is frozen at every temperature. Anharmonicity, the long free paths of sound waves, any electrons' heat and a film's interfaces are left out.", "known_error": "It usually reads low, and it failed its check on films. For about 55 bulk oxide glasses at room temperature, it gave a median 0.8 of the measured value, and 0.65 to 1.1 for eight in ten. About a quarter of those were measured as diffusivities, which we multiplied by our own heat capacities. For 19 oxide and nitride films the median was 0.8 too, but that range was 0.5 to 1.6, and it predicted the changes between one laboratory's films no better than assuming none. In–Zn and In–Ga–Zn oxides read 0.45 to 0.75, and no oxide of Hf or Zr could be checked. Other temperatures are nearly unchecked, and the cold values can be much lower still, as Si₃N₄'s was at 100 K.", "at_300_k_w_per_m_k": 0.773, "along_x_y_and_z_at_300_k_w_per_m_k": [0.793, 0.772, 0.754], "by_temperature_w_per_m_k": {"100 K": 0.421, "150 K": 0.556, "200 K": 0.655, "250 K": 0.724, "300 K": 0.773, "400 K": 0.832, "500 K": 0.864, "600 K": 0.883}}, "dielectric_response": {"method": "Perturbation theory in r²SCAN+rVV10 by our DFT code, on a shifted 2×2×2 mesh, with the ions' part from the harmonic modes at Γ. One soft mode can dominate that part in a cell.", "known_error": "These weren't themselves checked against measurements. In 356 oxide cells both constants were a median 2% above those of a method in VASP, whose static constant erred by about 25% against measured oxides. That one was 1.6 to 1.8 times too high for five of nine films with much La or Zr, and only 0.4 to 0.6 of the four highest measured constants, those of Nb₂O₅, SrTa₂O₆, LaLuO₃ and a bismuth borate.", "electronic_dielectric_constant": 4.4, "static_dielectric_constant": 17.8, "mean_born_charges_e": {"Hf": 4.93, "In": 3.25, "O": -2.26, "Zn": 2.13}}, "run_times": ["r²SCAN+rVV10 relaxation, perturbation theory with a field and Allen–Feldman sums in our DFT code (96 atoms): 649 s on 16 vCPUs (AMD EPYC)."]}